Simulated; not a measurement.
{"subject": "A step of wet etching: the Hf–O bond of Hf(OH)₃–OZr(OH)₃, attacked in water by HF₂⁻, with 3 further water molecules", "context": "The cluster is a free molecule that stands for one site of doped or mixed HfO₂, with no lattice to hold it. A metal starts with at most four neighbours here, fewer than it has in many solids, and so may react far more easily than its film. Its levels include its uptake of water, which is taken to be fast, so they aren't like for like with a nonmetal's. It can take up only the case's own few waters, which it shares with any second metal, so it may still have too few. The etchant is met in buffered and dilute HF. Clusters and etchants are crossed systematically, so this needn't be a workable etch, and one step's rate isn't a film's etch rate.", "cluster_smiles": "[OH][Zr]([OH])([OH])[O:2][Hf:1]([OH])([OH])[OH]", "etchant_smiles": "[F-:3].F", "numbered_atoms": "1 is the centre, 2 leaves it, and 3 or an atom like it attacks. Protons on N, O, S and halogens are free to move, so the names are of the starting forms.", "total_charge": -1, "method": {"search": "A learned potential (OrbMol-v2), with a correction for the solvent that we fitted to DFT, searched at random for the complexes, intermediates and saddles, with protons passing directly or by way of the other molecules. It kept only paths on which the named etchant breaks the named bond, though a water may bind the centre too, and which leave the cluster's other bonds whole. So an attack by another of the molecules, on another bond or on a capping group may be faster. It also left out structures with a further bridge to a metal, which can be much lower. Most of that search ran on a quicker network that we taught to copy the potential, which then refined the lowest. A second search tried more of the waters on each metal, and other ways of sharing them and their protons, at the minima and saddles of the likelier paths, and a third did so again at those that then seemed to decide the barrier. DFT converged those that seemed clearly lower, and ωB97M-V chose among them. B3LYP-D4 binds each of a metal's ligands about 10 kJ/mol more weakly than ωB97M-V. That, and its liking for H₃O⁺, were then allowed for in choosing those forms, the paths and the side wells. All structures are closed shells, so no path by way of radicals, or of the solid's own electrons and holes, was searched.", "structures_and_vibrations": "B3LYP-D4 in PySCF, in a C-PCM continuum of water with SMD's radii (but at least 2 Å for metals), then converged the lowest candidates, followed each saddle downhill to both its ends by relaxations in short steps, and gave the vibrations, by differences of its forces. Its basis is def2-SVP on H to F, and def2-TZVP on heavier atoms without the main groups' f functions, with diffuse functions on N, chalcogens and halogens. Every structure, vibration and energy here is from DFT or beyond. ", "energies": "Final energies are single points by PySCF, in the def2-TZVPD basis with density fitting, in SMD's continuum of water at 25 °C, with SMD18's radii for Br and I and at least 2 Å for each metal. Elements past Kr have def2's scalar-relativistic core potentials, and there is no other relativity, no spin–orbit coupling and no counterpoise correction. The second continuum is C-PCM, with 1.2 times the van der Waals radii (1.32 Å for H, and at least 2.4 Å for metals) and no surface tensions. The values in a vacuum are on the same structures. There most ions with two or more negative charges don't bind their last electrons, which only the basis holds in. CCSD(T) is a composite estimate of its basis limit in a vacuum, with ωB97M-V's solvation energy added: Hartree–Fock in quadruple zeta, MP2's correlation extrapolated from triple and quadruple zeta (both by PySCF), and Psi4's DLPNO-CCSD(T) less its local MP2 in triple zeta, with its normal cut-offs, but for a tight one on pairs and looser ones on triples. The bases are jun-cc-pV(n+d)Z for H, B to F and Al to Cl, cc-pwCVnZ for the d block, and aug-cc-pwCVnZ less its highest diffuse shell for the heavier p block, with core potentials from Cu on. The d block's outer cores and the heavier p block's d shells are correlated, and other cores are frozen. On 14 small reactions of ours, the local approximation was 0.014 eV (0.6% of their mean size) from canonical CCSD(T) on average, and at most 0.04 eV (3%), and bound every complex a little too weakly. ωB97M-V was repeated in def2-QZVPPD, as a check of the basis. Psi4 repeated ωB97M-V as a second code, with PCMSolver's IEF-PCM on the same spheres, in the median of five tilings. It began from PySCF's orbitals in a small basis, and took from PySCF SMD's surface tensions and any core potentials' integrals.", "charges_and_bond_orders": "Charges, Wiberg's bond orders (both in intrinsic atomic orbitals) and frontier levels are ωB97M-V's in SMD. Atoms are numbered by their lines in that point's own structure, and angles are in degrees.", "free_energies": "A free energy adds to each method's energy the zero-point and thermal terms of a rigid rotor and harmonic oscillator, with Grimme's free-rotor entropy for soft modes, at 1 mol/L. Each state is the lowest arrangement that was found for it, with no symmetry number or entropy of conformers, so values are for one bond. Changes of conformer and of hydrogen bonds, the moves of protons away from an intermediate's centre or within the reactants' and products' complexes, and a metal's uptake of water are all taken to be fast.", "barriers_and_rates": "The barrier is the largest rise in free energy along the path, from the separate reactants, their complex, or any intermediate that is reached before that rise's top. B3LYP-D4, with estimated thermal terms, judges which minima off the path are so reached. But where such a minimum seemed deep enough to raise the barrier, and its way in lay within about 30 kJ/mol of that top, ωB97M-V at 25 °C settles it for all methods. Every method's barrier is along the path that is lowest by ωB97M-V, which needn't be its own lowest. Rates are Eyring's, with no tunnelling or recrossing. The continuum is that of pure water at 25 °C at every temperature, which is a rough stand-in for a hot or concentrated bath, and its own entropy is counted in the energy. Bringing molecules together costs a gas's entropy here, so a barrier from the separate reactants probably grows too fast with temperature, by roughly 15 kJ/mol in 100 K, and these rates give no reliable activation energy."}, "known_errors": "These calculations missed their check against measurements, in every method. On 31 measured rates of molecules in water, ωB97M-V's barriers are 13 kJ/mol (17%) off on average, which is over a hundredfold in rate. It orders 49 of 53 clearly different pairs of molecules' rates rightly, but its differences are about as far off as the measured ones are large. Against 19 etch rates of Si, Ge and their compounds, each taken as one site's barrier, it's 27 kJ/mol (30%) off, and orders only 16 of 21 clear pairs rightly, so it doesn't predict selectivities. Its 22 activation energies are 30 kJ/mol (51%) too low on average. No molecule tested an oxidation, fluoride's attack on Si, or any bond of Si or Ge but Si–O, and nothing tested HfO₂, ZrO₂, a low-k film or any III–V compound but AlN. For metals, ωB97M-V's barriers are 15 kJ/mol (29%) too low on average for eight exchanges on dissolved Al and Ga. Against nine etch rates of metals' oxides they are 44 (54%) too low, and order only 8 of 14 clear pairs rightly. In our own tests, three new searches in place of the one, with an earlier and less thorough way of following them up, moved 102 barriers by 4 kJ/mol (6%) on average, 13 of them by over 10, and by at most 26. Converging and vibrating the structures again in a triple-zeta basis on every atom moved 21 smaller cases' barriers by 1.2 kJ/mol (1.4%) on average, and by at most 4. The forces leave out the grid's response. Adding it, on a finer grid, moved 34 structures' free energies by 0.3 kJ/mol on average (0.4% of a typical barrier), and by at most 3.", "separate_reactants": {"about": "The zero of every level is the cluster alone at 1 mol/L, and the etchant together with its waters at 1 mol/L, each in the continuum. Its metal has taken up no more water there, so the other levels include any that it then binds. The etchant's waters are arranged as in a further search, for forms with fewer hydrogen bonds, whose softer vibrations lower the free energy. ", "cluster": {"centre": "Hf6", "centre's_charge": 1.86, "centre's_neighbours": [{"atoms": "Hf6–O5", "group": "O(Zr), which leaves", "length_ang": 1.969, "bond_order": 0.92, "charge": -0.85, "hydrogen_bonds_accepted": 0}, {"atoms": "Hf6–O7", "group": "OH", "length_ang": 2.009, "bond_order": 0.8, "charge": -0.86, "hydrogen_bonds_accepted": 1, "angle_from_the_leaving_atom": 103}, {"atoms": "Hf6–O8", "group": "OH", "length_ang": 1.989, "bond_order": 0.87, "charge": -0.87, "hydrogen_bonds_accepted": 0, "angle_from_the_leaving_atom": 113}, {"atoms": "Hf6–O9", "group": "OH", "length_ang": 1.992, "bond_order": 0.86, "charge": -0.88, "hydrogen_bonds_accepted": 0, "angle_from_the_leaving_atom": 109}], "highest_filled_eV": -10.867, "lowest_empty_eV": 0.49}, "etchant_with_its_waters": {"molecules": "HF₂⁻ + 3 H₂O", "highest_filled_eV": -11.33, "imaginary_modes_counted_as_real_per_cm": ["52i"]}}, "mechanism": "binding first: the metal takes a new group, beside its waters or in place of one, and the bond breaks afterwards", "lowest_path_found": [{"point": "the reactants' complex", "molecules": "HfZrH₁₃O₁₀⁺ + 2 F⁻", "free_energy_at_25_C_kJ_per_mol": {"ωB97M-V": -61.1, "PBE0-D3(BJ)": -44.1, "r²SCAN-D4": -65.6, "LC-ωPBE-D3(BJ)": -55.5, "ωB97M-V in C-PCM": -99.5}, "energy_without_thermal_terms_by_ωB97M-V_kJ_per_mol": -162.9, "centre": "Hf6", "centre's_charge": 1.71, "centre's_neighbours": [{"atoms": "Hf6–O5", "group": "O(Zr), which leaves", "length_ang": 1.991, "bond_order": 0.88, "charge": -0.83, "hydrogen_bonds_accepted": 0}, {"atoms": "Hf6–O7", "group": "OH", "length_ang": 2.013, "bond_order": 0.83, "charge": -0.88, "hydrogen_bonds_accepted": 0, "angle_from_the_leaving_atom": 99}, {"atoms": "Hf6–O8", "group": "OH₂", "length_ang": 2.305, "bond_order": 0.33, "charge": -0.75, "hydrogen_bonds_accepted": 0, "angle_from_the_leaving_atom": 90}, {"atoms": "Hf6–O9", "group": "OH₂", "length_ang": 2.259, "bond_order": 0.38, "charge": -0.76, "hydrogen_bonds_accepted": 0, "angle_from_the_leaving_atom": 92}, {"atoms": "Hf6–O13", "group": "OH₂", "length_ang": 2.292, "bond_order": 0.34, "charge": -0.75, "hydrogen_bonds_accepted": 0, "angle_from_the_leaving_atom": 169}, {"atoms": "Hf6–O14", "group": "OH", "length_ang": 2.015, "bond_order": 0.83, "charge": -0.87, "hydrogen_bonds_accepted": 0, "angle_from_the_leaving_atom": 100}]}, {"point": "saddle 1", "what": "Between the two ends of its descents, Hf6–F11 forms and H24 moves from F11 to F10.", "unstable_mode_per_cm": "43i", "that_mode_mostly_changes": ["Hf6–F11"], "free_energy_at_25_C_kJ_per_mol": {"ωB97M-V": -52.6, "PBE0-D3(BJ)": -27.2, "r²SCAN-D4": -52.5, "LC-ωPBE-D3(BJ)": -43.3, "ωB97M-V in C-PCM": -103.0}, "energy_without_thermal_terms_by_ωB97M-V_kJ_per_mol": -148.4, "centre": "Hf6", "centre's_charge": 1.74, "centre's_neighbours": [{"atoms": "Hf6–O5", "group": "OH(Zr), which leaves", "length_ang": 2.197, "bond_order": 0.43, "charge": -0.83, "hydrogen_bonds_accepted": 0}, {"atoms": "Hf6–O7", "group": "OH", "length_ang": 2.068, "bond_order": 0.66, "charge": -0.88, "hydrogen_bonds_accepted": 1, "angle_from_the_leaving_atom": 82}, {"atoms": "Hf6–O9", "group": "OH", "length_ang": 2.065, "bond_order": 0.67, "charge": -0.88, "hydrogen_bonds_accepted": 1, "angle_from_the_leaving_atom": 83}, {"atoms": "Hf6–F11", "group": "FH", "length_ang": 3.027, "bond_order": 0.07, "charge": -0.58, "hydrogen_bonds_accepted": 0, "angle_from_the_leaving_atom": 107}, {"atoms": "Hf6–O13", "group": "OH", "length_ang": 1.97, "bond_order": 0.95, "charge": -0.82, "hydrogen_bonds_accepted": 0, "angle_from_the_leaving_atom": 179}, {"atoms": "Hf6–O14", "group": "OH", "length_ang": 2.019, "bond_order": 0.82, "charge": -0.89, "hydrogen_bonds_accepted": 0, "angle_from_the_leaving_atom": 83}], "other_changing_bonds": [{"atoms": "F10–H24", "length_ang": 1.296, "bond_order": 0.29}, {"atoms": "F11–H24", "length_ang": 1.034, "bond_order": 0.52}]}, {"point": "intermediate 1", "what": "an intermediate with the bond whole, and a new group other than water on the metal", "molecules": "HfZrH₁₃O₁₀F + F⁻", "free_energy_at_25_C_kJ_per_mol": {"ωB97M-V": -125.6, "PBE0-D3(BJ)": -93.7, "r²SCAN-D4": -122.0, "LC-ωPBE-D3(BJ)": -116.4, "ωB97M-V in C-PCM": -177.7}, "energy_without_thermal_terms_by_ωB97M-V_kJ_per_mol": -227.4, "centre": "Hf6", "centre's_charge": 1.75, "centre's_neighbours": [{"atoms": "Hf6–O5", "group": "OH(Zr), which leaves", "length_ang": 2.193, "bond_order": 0.45, "charge": -0.82, "hydrogen_bonds_accepted": 0}, {"atoms": "Hf6–O7", "group": "OH", "length_ang": 2.043, "bond_order": 0.78, "charge": -0.9, "hydrogen_bonds_accepted": 0, "angle_from_the_leaving_atom": 168}, {"atoms": "Hf6–O8", "group": "OH", "length_ang": 2.041, "bond_order": 0.74, "charge": -0.87, "hydrogen_bonds_accepted": 1, "angle_from_the_leaving_atom": 88}, {"atoms": "Hf6–O9", "group": "OH", "length_ang": 2.074, "bond_order": 0.66, "charge": -0.87, "hydrogen_bonds_accepted": 1, "angle_from_the_leaving_atom": 95}, {"atoms": "Hf6–F10", "group": "F", "length_ang": 2.03, "bond_order": 0.61, "charge": -0.62, "hydrogen_bonds_accepted": 0, "angle_from_the_leaving_atom": 85}, {"atoms": "Hf6–O12", "group": "OH₂", "length_ang": 2.304, "bond_order": 0.33, "charge": -0.73, "hydrogen_bonds_accepted": 0, "angle_from_the_leaving_atom": 79}]}, {"point": "saddle 2", "what": "Between the two ends of its descents, Hf6–F10 forms.", "unstable_mode_per_cm": "106i", "that_mode_mostly_changes": ["Hf6–F10"], "free_energy_at_25_C_kJ_per_mol": {"ωB97M-V": -93.2, "PBE0-D3(BJ)": -60.8, "r²SCAN-D4": -91.5, "LC-ωPBE-D3(BJ)": -84.7, "ωB97M-V in C-PCM": -155.5}, "energy_without_thermal_terms_by_ωB97M-V_kJ_per_mol": -188.2, "centre": "Hf6", "centre's_charge": 1.74, "centre's_neighbours": [{"atoms": "Hf6–O5", "group": "OH(Zr), which leaves", "length_ang": 2.183, "bond_order": 0.45, "charge": -0.84, "hydrogen_bonds_accepted": 0}, {"atoms": "Hf6–O7", "group": "OH", "length_ang": 2.034, "bond_order": 0.78, "charge": -0.9, "hydrogen_bonds_accepted": 0, "angle_from_the_leaving_atom": 92}, {"atoms": "Hf6–O8", "group": "OH", "length_ang": 2.087, "bond_order": 0.62, "charge": -0.87, "hydrogen_bonds_accepted": 1, "angle_from_the_leaving_atom": 85}, {"atoms": "Hf6–O9", "group": "OH", "length_ang": 2.065, "bond_order": 0.7, "charge": -0.82, "hydrogen_bonds_accepted": 1, "angle_from_the_leaving_atom": 81}, {"atoms": "Hf6–F10", "group": "F", "length_ang": 2.843, "bond_order": 0.1, "charge": -0.74, "hydrogen_bonds_accepted": 2, "angle_from_the_leaving_atom": 59}, {"atoms": "Hf6–F11", "group": "F", "length_ang": 2.024, "bond_order": 0.63, "charge": -0.61, "hydrogen_bonds_accepted": 0, "angle_from_the_leaving_atom": 164}, {"atoms": "Hf6–O14", "group": "OH₂", "length_ang": 2.348, "bond_order": 0.3, "charge": -0.75, "hydrogen_bonds_accepted": 0, "angle_from_the_leaving_atom": 114}]}, {"point": "intermediate 2", "what": "an intermediate with the bond whole, and a new group other than water on the metal", "molecules": "HfZrH₁₁O₉F₂⁻ + H₂O", "free_energy_at_25_C_kJ_per_mol": {"ωB97M-V": -164.6, "PBE0-D3(BJ)": -130.5, "r²SCAN-D4": -157.5, "LC-ωPBE-D3(BJ)": -156.4, "ωB97M-V in C-PCM": -222.4}, "energy_without_thermal_terms_by_ωB97M-V_kJ_per_mol": -257.9, "centre": "Hf6", "centre's_charge": 1.76, "centre's_neighbours": [{"atoms": "Hf6–O5", "group": "OH(Zr), which leaves", "length_ang": 2.214, "bond_order": 0.42, "charge": -0.82, "hydrogen_bonds_accepted": 0}, {"atoms": "Hf6–O7", "group": "OH", "length_ang": 2.035, "bond_order": 0.79, "charge": -0.9, "hydrogen_bonds_accepted": 0, "angle_from_the_leaving_atom": 176}, {"atoms": "Hf6–O9", "group": "OH", "length_ang": 2.092, "bond_order": 0.62, "charge": -0.87, "hydrogen_bonds_accepted": 1, "angle_from_the_leaving_atom": 82}, {"atoms": "Hf6–F10", "group": "F", "length_ang": 2.062, "bond_order": 0.54, "charge": -0.61, "hydrogen_bonds_accepted": 1, "angle_from_the_leaving_atom": 85}, {"atoms": "Hf6–F11", "group": "F", "length_ang": 2.036, "bond_order": 0.6, "charge": -0.62, "hydrogen_bonds_accepted": 0, "angle_from_the_leaving_atom": 85}, {"atoms": "Hf6–O14", "group": "OH", "length_ang": 2.104, "bond_order": 0.59, "charge": -0.88, "hydrogen_bonds_accepted": 1, "angle_from_the_leaving_atom": 91}]}, {"point": "saddle 3", "what": "Between the two ends of its descents, Hf6–O5 breaks.", "unstable_mode_per_cm": "84i", "that_mode_mostly_changes": ["O5–Hf6"], "free_energy_at_25_C_kJ_per_mol": {"ωB97M-V": -109.9, "PBE0-D3(BJ)": -76.4, "r²SCAN-D4": -108.7, "LC-ωPBE-D3(BJ)": -100.4, "ωB97M-V in C-PCM": -171.8}, "energy_without_thermal_terms_by_ωB97M-V_kJ_per_mol": -204.4, "centre": "Hf6", "centre's_charge": 1.77, "centre's_neighbours": [{"atoms": "Hf6–O5", "group": "OH(Zr), which leaves", "length_ang": 2.916, "bond_order": 0.12, "charge": -0.85, "hydrogen_bonds_accepted": 1}, {"atoms": "Hf6–O7", "group": "OH", "length_ang": 2.05, "bond_order": 0.78, "charge": -0.9, "hydrogen_bonds_accepted": 0, "angle_from_the_leaving_atom": 148}, {"atoms": "Hf6–O8", "group": "OH₂", "length_ang": 2.365, "bond_order": 0.29, "charge": -0.74, "hydrogen_bonds_accepted": 0, "angle_from_the_leaving_atom": 56}, {"atoms": "Hf6–O9", "group": "OH", "length_ang": 2.112, "bond_order": 0.59, "charge": -0.87, "hydrogen_bonds_accepted": 1, "angle_from_the_leaving_atom": 69}, {"atoms": "Hf6–F10", "group": "F", "length_ang": 2.046, "bond_order": 0.58, "charge": -0.63, "hydrogen_bonds_accepted": 0, "angle_from_the_leaving_atom": 131}, {"atoms": "Hf6–F11", "group": "F", "length_ang": 2.024, "bond_order": 0.61, "charge": -0.62, "hydrogen_bonds_accepted": 0, "angle_from_the_leaving_atom": 77}, {"atoms": "Hf6–O14", "group": "OH", "length_ang": 2.097, "bond_order": 0.6, "charge": -0.88, "hydrogen_bonds_accepted": 1, "angle_from_the_leaving_atom": 80}], "other_imaginary_modes_counted_as_real_per_cm": ["11i"]}, {"point": "the products' complex", "molecules": "ZrH₈O₆ + HfH₅O₄F₂⁻", "free_energy_at_25_C_kJ_per_mol": {"ωB97M-V": -145.9, "PBE0-D3(BJ)": -115.3, "r²SCAN-D4": -143.2, "LC-ωPBE-D3(BJ)": -140.0, "ωB97M-V in C-PCM": -212.7}, "energy_without_thermal_terms_by_ωB97M-V_kJ_per_mol": -228.6, "centre": "Hf6", "centre's_charge": 1.76, "centre's_neighbours": [{"atoms": "Hf6–O5", "group": "OH₂(Zr), which leaves", "length_ang": 4.034, "bond_order": 0, "charge": -0.74, "hydrogen_bonds_accepted": 0}, {"atoms": "Hf6–O7", "group": "OH", "length_ang": 2.03, "bond_order": 0.79, "charge": -0.9, "hydrogen_bonds_accepted": 0}, {"atoms": "Hf6–O8", "group": "OH", "length_ang": 2.098, "bond_order": 0.61, "charge": -0.87, "hydrogen_bonds_accepted": 1}, {"atoms": "Hf6–O9", "group": "OH", "length_ang": 2.096, "bond_order": 0.61, "charge": -0.87, "hydrogen_bonds_accepted": 1}, {"atoms": "Hf6–F10", "group": "F", "length_ang": 2.033, "bond_order": 0.61, "charge": -0.62, "hydrogen_bonds_accepted": 0}, {"atoms": "Hf6–F11", "group": "F", "length_ang": 2.033, "bond_order": 0.6, "charge": -0.63, "hydrogen_bonds_accepted": 0}, {"atoms": "Hf6–O14", "group": "OH₂", "length_ang": 2.262, "bond_order": 0.37, "charge": -0.74, "hydrogen_bonds_accepted": 0}]}], "barrier": {"at_25_C_kJ_per_mol": {"ωB97M-V": 54.7, "PBE0-D3(BJ)": 54.2, "r²SCAN-D4": 48.8, "LC-ωPBE-D3(BJ)": 56.0, "ωB97M-V in C-PCM": 50.6}, "range_over_the_methods_kJ_per_mol": 7.2, "that_range_as_percent_of_ωB97M-V's_barrier": 13, "by_ωB97M-V_it_runs": "from intermediate 2 to saddle 3", "its_parts_by_ωB97M-V_kJ_per_mol": {"energy_in_a_vacuum": 46.6, "the_continuum": 6.9, "zero_point_energy": -0.9, "thermal_enthalpy": -2.6, "minus_T_times_entropy": 4.6}, "the_same_rise_by_the_structures'_B3LYP-D4_kJ_per_mol": 58.1, "the_same_rise_in_repeats_kJ_per_mol": {"ωB97M-V/def2-QZVPPD": 54.7, "ωB97M-V by Psi4": 54.3}}, "rates": [{"celsius": 25, "barrier_by_ωB97M-V_kJ_per_mol": 54.7, "log10_of_the_rate_per_second_with_1_mol_per_L_of_etchant": {"ωB97M-V": 3.2, "PBE0-D3(BJ)": 3.3, "r²SCAN-D4": 4.2, "LC-ωPBE-D3(BJ)": 3.0, "ωB97M-V in C-PCM": 3.9}}, {"celsius": 80, "barrier_by_ωB97M-V_kJ_per_mol": 55.5, "log10_of_the_rate_per_second_with_1_mol_per_L_of_etchant": {"ωB97M-V": 4.7, "PBE0-D3(BJ)": 4.7, "r²SCAN-D4": 5.5, "LC-ωPBE-D3(BJ)": 4.5, "ωB97M-V in C-PCM": 5.3}}], "other_minima": [{"point": "intermediate 3", "what": "an intermediate with the bond whole, and a new group other than water on the metal", "molecules": "HfZrH₁₁O₉F₂⁻ + H₂O", "free_energy_at_25_C_kJ_per_mol": {"ωB97M-V": -146.8, "PBE0-D3(BJ)": -116.0, "r²SCAN-D4": -143.1, "LC-ωPBE-D3(BJ)": -136.8, "ωB97M-V in C-PCM": -214.3}, "energy_without_thermal_terms_by_ωB97M-V_kJ_per_mol": -247.2, "centre": "Hf6", "centre's_charge": 1.73, "centre's_neighbours": [{"atoms": "Hf6–O5", "group": "O(Zr), which leaves", "length_ang": 2.001, "bond_order": 0.82, "charge": -0.88, "hydrogen_bonds_accepted": 0}, {"atoms": "Hf6–O7", "group": "OH", "length_ang": 2.061, "bond_order": 0.7, "charge": -0.87, "hydrogen_bonds_accepted": 1, "angle_from_the_leaving_atom": 94}, {"atoms": "Hf6–O8", "group": "OH₂", "length_ang": 2.318, "bond_order": 0.32, "charge": -0.73, "hydrogen_bonds_accepted": 0, "angle_from_the_leaving_atom": 84}, {"atoms": "Hf6–O9", "group": "OH", "length_ang": 2.11, "bond_order": 0.58, "charge": -0.89, "hydrogen_bonds_accepted": 1, "angle_from_the_leaving_atom": 91}, {"atoms": "Hf6–F10", "group": "F", "length_ang": 2.056, "bond_order": 0.56, "charge": -0.64, "hydrogen_bonds_accepted": 0, "angle_from_the_leaving_atom": 168}, {"atoms": "Hf6–F11", "group": "F", "length_ang": 2.04, "bond_order": 0.59, "charge": -0.63, "hydrogen_bonds_accepted": 0, "angle_from_the_leaving_atom": 93}]}], "ways_into_side_wells": [{"from": "intermediate 2", "to": "intermediate 3", "point": "saddle 4", "what": "Between the two ends of its descents, H22 moves from O5 to O12 and H23 moves from O12 to O8.", "unstable_mode_per_cm": "699i", "that_mode_mostly_changes": ["O12–H22", "O5–H22", "O12–H23"], "free_energy_at_25_C_kJ_per_mol": {"ωB97M-V": -121.3, "PBE0-D3(BJ)": -97.5, "r²SCAN-D4": -129.2, "LC-ωPBE-D3(BJ)": -117.8, "ωB97M-V in C-PCM": -180.8}, "energy_without_thermal_terms_by_ωB97M-V_kJ_per_mol": -208.0, "centre": "Hf6", "centre's_charge": 1.78, "centre's_neighbours": [{"atoms": "Hf6–O5", "group": "OH(Zr), which leaves", "length_ang": 2.103, "bond_order": 0.59, "charge": -0.86, "hydrogen_bonds_accepted": 0}, {"atoms": "Hf6–O7", "group": "OH", "length_ang": 2.084, "bond_order": 0.63, "charge": -0.87, "hydrogen_bonds_accepted": 1, "angle_from_the_leaving_atom": 87}, {"atoms": "Hf6–O8", "group": "OH₂", "length_ang": 2.249, "bond_order": 0.39, "charge": -0.76, "hydrogen_bonds_accepted": 0, "angle_from_the_leaving_atom": 81}, {"atoms": "Hf6–O9", "group": "OH", "length_ang": 2.071, "bond_order": 0.67, "charge": -0.85, "hydrogen_bonds_accepted": 1, "angle_from_the_leaving_atom": 95}, {"atoms": "Hf6–F10", "group": "F", "length_ang": 2.024, "bond_order": 0.63, "charge": -0.61, "hydrogen_bonds_accepted": 0, "angle_from_the_leaving_atom": 166}, {"atoms": "Hf6–F11", "group": "F", "length_ang": 2.034, "bond_order": 0.6, "charge": -0.62, "hydrogen_bonds_accepted": 0, "angle_from_the_leaving_atom": 94}], "other_changing_bonds": [{"atoms": "O5–H22", "length_ang": 1.134, "bond_order": 0.49}, {"atoms": "O8–H23", "length_ang": 1.089, "bond_order": 0.55}, {"atoms": "O12–H22", "length_ang": 1.319, "bond_order": 0.34}, {"atoms": "O12–H23", "length_ang": 1.382, "bond_order": 0.29}]}], "net_reaction": {"about": "That bond's reaction with the neutral reagent, between separate molecules in the continuum with no explicit water, each at 1 mol/L but for water, which is pure. Against eight measured equilibria, ωB97M-V's net reactions are 28 kJ/mol (109%) too favourable for the four in which HF replaces a borate's OH, and 6 (47%) off on average for the rest. Against the NBS tables (Wagman et al., J. Phys. Chem. Ref. Data 11, Suppl. 2, 1982), ωB97M-V in SMD hydrates a lone HF 14 kJ/mol (43%) too weakly, and a water 4 kJ/mol (16%) too strongly, which by itself makes the side with HF too high.", "smiles": "F + [OH][Zr]([OH])([OH])[O][Hf]([OH])([OH])[OH] >> [OH][Hf]([OH])([OH])[F] + [OH][Zr]([OH])([OH])[OH]", "free_energy_at_25_C_kJ_per_mol": {"ωB97M-V": -51.3, "PBE0-D3(BJ)": -48.1, "r²SCAN-D4": -51.0, "LC-ωPBE-D3(BJ)": -54.0, "CCSD(T)": -41.0, "ωB97M-V in C-PCM": -48.9}, "energy_without_thermal_terms_by_ωB97M-V_kJ_per_mol": -28.4}, "other_saddles_or_held_points": {"about": "These are the structures' own B3LYP-D4 energies, with no thermal terms, above the reactants' complex. None is on the paths above.", "list": [{"between": ["the products' complex", "an intermediate with the bond whole, and a new group other than water on the metal"], "is_a_saddle": true, "energy_kJ_per_mol": -22.1, "changing_bonds_ang": ["O–Hf 2.88"]}, {"between": ["intermediate 2", "an intermediate with the bond whole, and a new group other than water on the metal"], "is_a_saddle": true, "energy_kJ_per_mol": -14.9, "changing_bonds_ang": ["O–H 1.33", "O–H 1.25", "O–H 1.11", "O–H 1.18"]}, {"between": ["intermediate 3", "an intermediate with the bond whole, and a new group other than water on the metal"], "is_a_saddle": true, "energy_kJ_per_mol": -8.4, "changing_bonds_ang": ["Hf–F 2.76"]}, {"between": ["intermediate 1", "an intermediate with the bond whole, and a new group other than water on the metal"], "is_a_saddle": true, "energy_kJ_per_mol": 10.3, "changing_bonds_ang": ["O–H 1.12", "O–H 1.02", "O–H 1.55", "O–H 1.33"]}, {"between": ["the products' complex", "intermediate 1"], "is_a_saddle": true, "energy_kJ_per_mol": 14.5, "changing_bonds_ang": ["O–Hf 3.22"]}, {"between": ["the reactants' complex", "an intermediate with the bond whole, and a new group other than water on the metal"], "is_a_saddle": true, "energy_kJ_per_mol": 18.4, "changing_bonds_ang": ["Hf–F 3.04"]}]}, "starts_in_the_search": 9279, "series": ["Hf(OH)₃ bound to a metal through O, in which what changes is the group that leaves", "Hf(OH)₃–OZr(OH)₃ with each etchant"], "structures_ang": {"the separate cluster": ["O -1.975 -2.887 -0.229", "Zr -0.403 -1.790 -0.796", "O 0.072 -2.306 -2.667", "O 1.134 -1.965 0.451", "O -0.784 0.139 -0.648", "Hf 0.028 1.601 0.391", "O 1.458 0.674 1.455", "O -1.254 2.484 1.630", "O 0.825 2.914 -0.877", "H -2.356 -2.928 0.660", "H 0.867 -2.047 -3.155", "H 2.236 1.093 1.850", "H 1.419 -1.141 0.905", "H -2.195 2.296 1.750", "H 0.927 3.863 -0.720"], "the reactants' complex": ["O -1.680 1.855 1.180", "Zr -0.808 2.343 -0.601", "O -2.330 0.792 -1.410", "O -1.500 3.247 -2.289", "O 0.690 1.088 -0.797", "Hf 1.369 -0.471 0.238", "O 2.028 0.501 1.872", "O -0.660 -0.643 1.317", "O 0.327 -1.942 -1.124", "F 1.139 -4.166 -0.259", "F -2.159 -1.583 -0.566", "O 0.144 4.017 0.023", "O 1.735 -2.427 1.375", "O 3.088 -0.814 -0.757", "H -2.621 1.925 1.393", "H -1.323 -1.086 0.712", "H 0.592 -2.895 -0.899", "H 1.515 -3.244 0.779", "H -1.047 0.266 1.446", "H -0.669 -1.891 -1.028", "H -1.134 4.108 -2.540", "H 0.618 4.105 0.862", "H 2.308 0.108 2.709", "H -2.295 -0.170 -1.091", "H 1.253 -2.544 2.208", "H 3.868 -1.245 -0.382", "H -2.449 0.767 -2.371"], "saddle 1": ["O -1.489 -0.495 1.215", "Zr -1.014 -1.851 -0.572", "O -2.889 -1.736 -1.294", "O -0.175 -2.902 -2.067", "O -0.482 0.088 -1.408", "Hf 0.564 1.879 -0.683", "O -1.118 2.016 0.513", "O -1.256 -3.315 0.793", "O 2.183 0.599 -0.612", "F 0.617 -0.782 2.784", "F 1.314 1.364 2.204", "O 1.125 -1.649 0.319", "O 1.474 3.512 -0.060", "O 0.233 2.540 -2.561", "H -1.430 0.486 0.996", "H 0.562 3.414 -2.813", "H 0.757 -3.130 -2.188", "H -1.088 2.611 1.276", "H -1.368 -3.261 1.751", "H 1.061 -1.466 1.289", "H -3.688 -2.150 -0.941", "H 1.604 -0.847 -0.050", "H -0.571 0.081 -2.373", "H 1.016 0.415 2.484", "H -0.822 -0.630 1.935", "H 2.972 0.878 -0.125", "H 1.907 4.332 0.188"], "intermediate 1": ["O -2.589 0.078 0.947", "Zr -1.627 0.677 -1.082", "O -2.873 -0.593 -2.035", "O -2.833 2.278 -1.222", "O -0.317 -0.904 -0.350", "Hf 1.864 -0.940 -0.129", "O 3.818 -1.205 0.407", "O 2.005 -0.747 -2.156", "O 2.065 1.110 0.120", "F 1.644 -2.953 0.015", "F -0.784 0.554 2.643", "O 1.217 -0.897 2.082", "O -0.387 1.945 0.430", "O -0.222 1.048 -2.457", "H -1.948 0.219 1.720", "H -2.665 -1.489 -2.332", "H -2.958 3.084 -0.705", "H 4.192 -2.072 0.616", "H 1.780 -1.477 -2.750", "H 2.632 1.489 0.805", "H -0.536 1.598 1.347", "H 0.407 -0.334 2.327", "H 1.106 -1.751 2.526", "H 0.587 1.733 0.276", "H -0.760 -1.496 0.275", "H 0.591 0.498 -2.487", "H -3.407 0.547 1.170"], "saddle 2": ["O 1.346 -1.833 0.183", "Zr -0.957 -2.045 0.067", "O -0.586 -3.873 -0.702", "O -0.876 -2.422 2.048", "O -0.814 0.086 0.296", "Hf 0.381 1.823 -0.271", "O -1.191 3.091 -0.032", "O 2.025 0.641 0.235", "O -0.066 1.109 -2.156", "F -0.300 1.359 2.450", "F 1.538 3.142 -1.280", "O -2.966 -2.076 -0.097", "O -0.645 -1.373 -2.097", "O 1.249 3.023 1.551", "H 1.877 -2.305 -0.475", "H -0.071 -4.163 -1.466", "H -0.387 -0.391 -2.216", "H -1.405 3.629 0.741", "H 2.731 0.909 0.837", "H -0.072 -2.445 2.584", "H 1.689 -0.872 0.215", "H -0.849 0.324 1.260", "H -3.571 -1.353 0.118", "H -0.045 -1.899 -2.645", "H 0.362 1.496 -2.932", "H 0.669 2.479 2.184", "H 0.933 3.938 1.602"], "intermediate 2": ["O 1.662 2.446 0.029", "Zr 1.831 0.481 -0.454", "O 3.598 -0.001 0.376", "O 2.446 0.700 -2.353", "O -0.281 0.427 -0.921", "Hf -2.141 -0.578 -0.262", "O -3.870 -1.536 0.220", "O -0.910 3.190 0.877", "O -0.991 -2.291 -0.606", "F -2.824 1.337 0.081", "F -2.740 -0.377 -2.197", "O 1.507 -1.765 -0.846", "O 1.040 -0.111 1.609", "O -1.469 -0.557 1.732", "H 2.304 2.933 0.566", "H 3.819 -0.420 1.218", "H 2.599 0.037 -3.039", "H -4.579 -1.763 -0.397", "H -0.027 2.891 0.561", "H -1.236 -3.142 -0.218", "H 0.036 -0.304 1.709", "H -1.544 2.509 0.573", "H 2.049 -2.386 -0.337", "H -1.863 0.068 2.356", "H 1.512 -0.820 2.070", "H -0.462 1.091 -1.605", "H 0.531 -2.059 -0.741"], "saddle 3": ["O 2.836 2.420 0.212", "Zr 2.173 0.584 -0.281", "O 3.621 -0.447 0.726", "O 2.877 0.586 -2.166", "O 0.190 1.039 -0.877", "Hf -2.377 -0.187 -0.238", "O -3.601 -1.829 -0.337", "O -1.756 2.011 0.375", "O -1.107 -1.539 -1.247", "F -4.061 0.573 0.641", "F -2.751 0.792 -1.970", "O 1.351 -1.537 -0.598", "O 0.991 0.473 1.681", "O -1.369 -0.521 1.571", "H 3.020 2.820 1.072", "H 3.555 -1.336 1.098", "H 2.647 0.037 -2.928", "H -4.477 -1.690 0.049", "H -1.636 2.138 1.328", "H -1.465 -2.419 -1.424", "H 1.456 0.079 2.433", "H -0.836 1.908 -0.026", "H 1.528 -2.221 0.064", "H -1.304 -1.448 1.845", "H 0.049 0.068 1.666", "H 0.095 1.237 -1.820", "H 0.352 -1.592 -0.848"], "the products' complex": ["O 1.208 -1.355 -0.931", "Zr 1.160 0.427 -2.069", "O 0.712 2.348 -2.581", "O 3.164 0.510 -2.288", "O 1.249 1.348 0.019", "Hf -1.215 -0.756 2.422", "O -2.018 0.497 3.803", "O 0.682 0.103 2.173", "O -1.921 0.452 0.863", "F -0.412 -1.909 3.892", "F -2.777 -2.052 2.318", "O -1.079 0.238 -1.543", "O 0.728 -0.441 -3.839", "O -0.489 -2.124 0.772", "H 2.081 -1.719 -0.725", "H 0.084 2.972 -2.196", "H 3.823 0.826 -1.655", "H -2.566 1.268 3.610", "H 1.470 -0.281 2.582", "H -1.415 0.334 -0.578", "H 0.212 -1.819 0.069", "H 1.034 0.847 0.890", "H -2.341 1.309 1.019", "H -1.117 -2.712 0.328", "H 0.274 -0.035 -4.590", "H 0.987 2.271 0.140", "H -1.517 -0.548 -1.905"], "intermediate 3": ["O 1.981 -2.717 1.223", "Zr 0.386 -1.768 0.333", "O -0.954 1.538 2.606", "O 0.895 -2.008 -1.664", "O -0.907 -0.328 -0.124", "Hf -1.160 1.308 -1.248", "O -2.044 2.379 0.275", "O -0.152 0.034 -2.902", "O 0.787 1.980 -0.789", "F -1.181 2.767 -2.697", "F -2.909 0.635 -2.055", "O -0.053 -0.971 2.474", "O -0.868 -3.350 0.560", "O 1.910 0.014 0.410", "H 2.759 -2.395 1.696", "H -1.380 1.864 1.764", "H 1.709 -2.431 -1.968", "H -2.122 3.342 0.229", "H 0.486 0.479 -3.480", "H 1.558 0.832 -0.089", "H 2.804 -0.159 0.084", "H 0.638 -1.064 3.147", "H 0.322 -0.772 -2.508", "H -1.615 1.676 3.299", "H -1.803 -3.329 0.312", "H 1.313 2.477 -1.429", "H -0.398 -0.033 2.538"], "saddle 4": ["O 1.091 3.319 -1.068", "Zr 1.167 1.351 -0.562", "O -0.413 1.950 1.038", "O 2.536 1.469 0.920", "O 0.485 -0.591 -0.112", "Hf -1.334 -1.604 0.182", "O -1.819 -0.135 1.578", "O -0.064 -2.743 1.648", "O -2.353 -0.598 -1.313", "F -2.852 -2.746 0.880", "F -0.880 -3.068 -1.155", "O 2.166 -2.025 0.930", "O 2.433 0.728 -2.007", "O -0.685 1.292 -1.933", "H 0.382 3.846 -1.459", "H -1.033 1.185 1.300", "H 2.630 -1.527 1.619", "H -2.684 -0.043 1.999", "H -0.177 -3.704 1.704", "H -1.390 0.589 -1.743", "H -1.150 2.127 -2.093", "H 1.342 -1.186 0.333", "H 0.983 -2.529 1.438", "H -0.975 2.711 0.829", "H 2.854 1.289 -2.672", "H -2.605 -1.071 -2.120", "H 2.347 1.715 1.836"]}, "run_times": ["search by a learned potential (OrbMol-v2) plus a model of solvation (27 atoms): 868 s on 32 vCPUs (AMD EPYC).", "convergence of saddles, with the descents to their ends, by B3LYP-D4 in C-PCM water, in PySCF, 16 runs (27 atoms): 599 to 2,169 s each on 16 vCPUs (AMD EPYC, Intel Xeon).", "relaxation of the lowest candidates by B3LYP-D4 in C-PCM water, in PySCF, 12 runs (27 atoms): 389 to 1,244 s each on 16 vCPUs (AMD EPYC, Intel Xeon).", "search by a learned potential (OrbMol-v2) plus a model of solvation, 5 runs (12 to 27 atoms): 138 to 2,872 s each on 16 vCPUs (AMD EPYC, Intel Xeon).", "vibrations by B3LYP-D4 in C-PCM water, in PySCF, 10 runs (27 atoms): 702 to 1,160 s each on 32 vCPUs (AMD EPYC, Intel Xeon).", "def2-TZVPD single points in PySCF, in four functionals in SMD water, and in ωB97M-V also in C-PCM and a vacuum, 20 runs (27 atoms): 738 to 1,597 s each on 8 vCPUs (AMD EPYC, Intel Xeon).", "relaxation of the lowest candidates by B3LYP-D4 in C-PCM water, in PySCF (15 atoms): 397 s on 8 vCPUs (AMD EPYC).", "vibrations by B3LYP-D4 in C-PCM water, in PySCF (15 atoms): 376 s on 16 vCPUs (Intel Xeon).", "relaxation of the lowest candidates by B3LYP-D4 in C-PCM water, in PySCF, 7 runs (2 to 12 atoms): 12 to 138 s each on 4 vCPUs (AMD EPYC, Intel Xeon).", "vibrations by B3LYP-D4 in C-PCM water, in PySCF, 6 runs (2 to 12 atoms): 7 to 189 s each on 4 vCPUs (AMD EPYC, Intel Xeon).", "def2-TZVPD single points in PySCF, in four functionals in SMD water, and in ωB97M-V also in C-PCM and a vacuum, 6 runs (2 to 15 atoms): 11 to 640 s each on 4 vCPUs (AMD EPYC, Intel Xeon).", "search by a learned potential (OrbMol-v2) plus a model of solvation, 3 runs (2 to 9 atoms): 11 to 249 s each on 4 vCPUs (AMD EPYC).", "ωB97M-V/def2-QZVPPD single point in SMD water, in PySCF, 9 runs (27 atoms): 363 to 570 s each on 16 vCPUs (AMD EPYC, Intel Xeon).", "ωB97M-V/def2-QZVPPD single point in SMD water, in PySCF (15 atoms): 154 s on 8 vCPUs (AMD EPYC).", "ωB97M-V/def2-QZVPPD single point in SMD water, in PySCF (12 atoms): 67 s on 4 vCPUs (AMD EPYC)."]}